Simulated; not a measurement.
{"series": "On α-AlF₃(01-12) at its fivefold site, Al(CH₃)₃ hands one CH₃ after another to one Al atom", "what_changes": "the number that the atom has already", "about": "These values are gathered from the members' own records, and the series may have further members that aren't given here. A pair of members is compared in the methods that have both. The methods disagree on it if two put it in opposite orders, each by more than any stated margin, and it's otherwise too close to tell if one is within that margin. Signs are counted likewise. A percentage is null where the mean size is within the margin. Agreement between methods doesn't show that they're right.", "quantities": [{"quantity": "the adsorption energy, in eV", "methods_and_checks": ["A model of a step in thermal atomic layer etching. Materials and reagents are varied systematically, so this pair needn't be a known or workable etch. A star marks what is bound to the surface. Each gas is the one written molecule, though some would condense or form dimers, as those of Al and Ga do strongly. Plane-wave PAW DFT on slabs in the DFT code, with no zero-point terms. A learned potential proposed the structures, r²SCAN+rVV10 converged them, and any other method is a single point on those. This sort missed our check against the temperatures at which chlorosilanes begin to exchange Cl for F on fluoride powders, which tests only an order. Over 14 cases, the path's highest point over the free reagent in r²SCAN+rVV10 put 16 of 22 like pairs (73%) in the measured order, where the mark was 75% and chance gives 50%. No other reagent or sort of surface was tested. Si(CH₃)₄, which doesn't react, lay above SiCl₄ on 5 of the 5 fluorides that have both values, where the mark was 5 of 6. No single step's measured barrier was found. RPBE has no dispersion term, so can put a state that dispersion binds, as it does a large adsorbed molecule, far too high. The methods' agreement is therefore also counted without it. A search with twice the effort and another seed led DFT to a highest saddle or a product over 0.1 eV lower in 8 of 28 repeated cases (by up to 1.19 eV), and to another sort of outcome in 3. On bare oxides alone, it found a lower one in 4 of 7. "], "members": [{"member": "0", "note": "F* + Al(CH₃)₃ → CH₃* + AlF(CH₃)₂. The gas is bound as an adduct, by its Al to the surface's F. Its own record lists a doubt.", "r²SCAN+rVV10": -1.95, "HSE06-D3(BJ)": -1.83, "rev-vdW-DF2": -1.63, "RPBE": -0.65, "ωB97M-V": -1.87}, {"member": "1", "note": "F* + Al(CH₃)₃ → CH₃* + AlF(CH₃)₂. The gas is bound as an adduct, by its Al to the surface's F. Its starting surface may be metastable. Its own record lists a doubt.", "r²SCAN+rVV10": -2.15, "HSE06-D3(BJ)": -2.04, "rev-vdW-DF2": -1.83, "RPBE": -0.82, "ωB97M-V": -2.07}, {"member": "2", "note": "No reliable value was found."}], "agreement": {"margin": 0.03, "all methods but RPBE": {"on_each_member's_sign": {"agree": 2, "disagree": 0}, "on_each_pair's_order": {"agree": 1, "disagree": 0}}, "all methods": {"on_each_member's_sign": {"agree": 2, "disagree": 0}, "on_each_pair's_order": {"agree": 1, "disagree": 0}}, "HSE06-D3(BJ) against r²SCAN+rVV10": {"on_each_member's_sign": {"agree": 2, "disagree": 0}, "on_each_pair's_order": {"agree": 1, "disagree": 0}, "mean_difference": 0.115, "mean_absolute_difference_as_percent_of_the_mean_size": 5.6, "mean_absolute_difference_in_changes_between_members_as_percent_of_their_mean_size": 5.0}, "rev-vdW-DF2 against r²SCAN+rVV10": {"on_each_member's_sign": {"agree": 2, "disagree": 0}, "on_each_pair's_order": {"agree": 1, "disagree": 0}, "mean_difference": 0.32, "mean_absolute_difference_as_percent_of_the_mean_size": 15.6, "mean_absolute_difference_in_changes_between_members_as_percent_of_their_mean_size": 0.0}, "ωB97M-V against r²SCAN+rVV10": {"on_each_member's_sign": {"agree": 2, "disagree": 0}, "on_each_pair's_order": {"agree": 1, "disagree": 0}, "mean_difference": 0.08, "mean_absolute_difference_as_percent_of_the_mean_size": 3.9, "mean_absolute_difference_in_changes_between_members_as_percent_of_their_mean_size": 0.0}, "RPBE against r²SCAN+rVV10": {"on_each_member's_sign": {"agree": 2, "disagree": 0}, "on_each_pair's_order": {"agree": 1, "disagree": 0}, "mean_difference": 1.31, "mean_absolute_difference_as_percent_of_the_mean_size": 64.1, "mean_absolute_difference_in_changes_between_members_as_percent_of_their_mean_size": 15.0}}}]}